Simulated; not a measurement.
{"film": "Al3Ta", "face": "Al₃Ta(110)", "precursor": "TaCp(CO)4", "co_reactants": ["Al(N(CH3)2)3", "H2"], "abbreviations": {"CpH": "cyclopentadiene, C5H6", "Cp": "cyclopentadienyl, C5H5"}, "about": "A calculated cycle of thermal atomic layer deposition (ALD), in growth on one face of the film itself, so it says nothing of nucleation on another material. Its values are calculated, and use a measurement only where they say so. The precursor and the process may never have been tried, and volatility wasn't calculated. * marks an adsorbed species, (g) a gas and (s) a solid. Formulas show which atoms are joined, and no multiple bonds.", "caveat": "In rev-vdW-DF2's tests of this slab with Cl, CO and an adatom, a finer k-mesh than the energies' moved an energy of adsorption by up to 0.01 eV (0.7%), a wider cell (where the site was the same) by 0.01 eV (0.6%), and more held layers by 0.04 eV (2.3%), where the percentages are of those energies' mean size.", "series": ["Thermal ALD on Al₃Ta(110) with Al(N(CH3)2)3 and then H2, in which the metal's precursor changes", "Thermal ALD on Al₃Ta(110) from TaCp(CO)4, in which the co-reactant changes", "Thermal ALD from TaCp(CO)4 and Al(N(CH3)2)3 and then H2, in which the film or its face changes"], "conditions": "TaCp(CO)4 at 10 Pa for 2 s, then Al(N(CH3)2)3 at 100 Pa for 10 s, then H2 at 100 Pa for 10 s, each followed by 5 s in vacuum. Single Al(N(CH3)2)3 units are in equilibrium with larger molecules, which are taken to land as such units with no barrier.", "method": {"slab": "The slab was cut from the crystal at rev-vdW-DF2's lattice (a = 3.846, c = 8.550 Å), and is 8.1 Å thick, with its lowest 57% of atoms held and Al outermost. In rev-vdW-DF2 it had the lowest surface energy of 23 endings of 9 low-index faces that aren't polar, each in its smallest cell, at chemical potentials midway between those of the film's equilibria with its two neighbouring solids.", "dft": "Plane-wave PAW DFT in our DFT code. Each adsorbed fragment and each step was calculated alone on a slab about 11 to 14 Å wide. Learned potentials proposed poses and paths, and rev-vdW-DF2 gave the structures and the adsorbates' harmonic vibrations. r²SCAN+rVV10, optB88-vdW and RPBE are single points on those. optB88-vdW is close kin to rev-vdW-DF2, so their agreement shows little. RPBE has no dispersion, and can leave a molecule unbound on those structures, which acts as a false barrier to its landing, so its kinetics means little for bulky precursors.", "network": "The steps were listed by rule: the loss of each ligand, the scissions of small fragments, chosen transfers of H and of ligands, and the ways to volatile products. A step outside that list may be faster. A metal complex or silane that any of our cycles doses is taken only in the pose in which it lands, even where a step makes it on the face. Some have a form that is lower by 0.2 to about 2 eV, so such a step can be far too slow. A larger ligand breaks down only by the one or two routes that a rough search with the learned potential PET-MAD found easiest, and takes H in one order. That choice matters: for one Ru precursor, adding other cycles' carbon fragments cut the growth 7 to 600 times, and the precursor's own deposition thousands of times. The co-reactant by itself runs on all this cycle's steps, which depend on the precursor's ligands, so its own deposit, and whether growth counts as self-limited, can differ greatly between cycles on one face.", "rates": "Harmonic transition-state theory, on the adsorbates' own modes less a saddle's lowest, with those under 50 cm⁻¹ raised to that, and ideal gases with their full entropy. There's no tunnelling, and equivalent paths count once. Diffusion and a molecule's landing in its adsorbed state are assumed to have no barrier. An atom joins or leaves a solid, with no barrier, as a bare adatom. On a flat face a lone one usually lies well above the solid, so the last ligand may leave more easily at a real step or island. A metal atom can also do so with one of the face's O, as at a kink, and in a further run with one halogen. Either can give etching, which may or may not be real. Where DFT's layers of a compound film's own elements, or of Al or Zn, gather into islands, atoms also pass straight between those and the solids, which can speed etching as well as growth, though a step's values are a lone adatom's. Other atoms first have to leave theirs.", "simulation": "Our own mean-field rate equations, with 15 sites a nm² and nothing fitted to measurements, ran from the clean face for up to 100 cycles. Residues can go on building up for thousands, so even a growth that isn't marked as still changing may later fall, or stop. By-products never return, one with a metal, Si or B but no C or H leaves no faster than its vapour pressure in that functional allows (where it isn't also a reactant, and the calculated solids and 100 Pa of O2 can make it up; RPBE's is often many powers of ten above the others', and can give false etching), and the face keeps its structure. In a cycle, residues stay on top and block the face, and a solid that their chemical potentials favour is only noted. The precursor was also run by itself, on the steps that all its cycles on this face share, and once more with its metal's carbides, nitrides, oxides and phosphides free to grow and one atomic layer of the film within reach. Any carbon of its own can also become graphite, with no barrier, in a third such run, and in no other. In those three its own O, and its N except on a nitride, are crowded as its other fragments are. No other solid has a surface of its own, so the model can miss the growth of an oxide that ends a real window. The cycles ended sooner only where they repeated exactly, or were very slow to integrate. Any others are marked as still changing if their deposit varied by over 5% plus 0.005 atoms a nm² in the last 30, unless they swing. A swing's mean can depend on the time steps. The metal and each calculated compound of the film's two elements can grow, with no barrier to nucleation or to mixing, though a bare metal atom reaches a compound only through its pure solid, and one atomic layer of the earlier film can react in each cycle, or in the whole of a reactant's run by itself. Many windows rest on that depth. Bare foreign adatoms that are under 1e-20 a site name no solid, unless the face also holds islands of them, or bare carbon chains.", "crowding": "A fragment's binding weakens as in DFT's layers of it, or of one with the same two or more atoms other than H, and steeply beyond the densest, which a small cell can make too sharp for a large ligand. Any other, and NH3, is raised by the layer's spreading pressure times its van der Waals footprint, and if it's volatile by at most its binding. Any attraction in DFT's layers is left out, unless single atoms gather into islands. A gas with a calculated vapour pressure counts as volatile above 1e-4 Pa, a sharp switch that can itself start or stop the growth. Only this cycle's own layers lend their curves, so another cycle on this face may crowd the same fragment differently. A molecule that may lie on top of the layer takes almost no room, so one that evaporates slowly can pile up past a layer. A metal complex's saddle is raised as its reactants are, and any other by the mean of its two sides. There are no hydrogen bonds between unlike species, so NH3 and H2O are hindered too much. In 5678 of our rev-vdW-DF2 calculations of a fragment or a saddle in a layer of another, made after this rule was chosen, the mean rise was 0.52 eV, and 0.80 eV by this rule, whose mean error was 0.50 eV (77% of the rises' mean size). 40% of those layers were of O, CO, Cl or F, and 75% on pure metals. A full layer can jam, since a step's products need their whole size in it, which can give a false lack of growth. Growth can be very sensitive to those sizes: making one residue 7% smaller cut one cycle's a hundredfold, and giving fragments that differ only in H their own sizes, in place of one, moved some onsets by over 200 K, in several functionals alike. The model also assumes that H crowds only H, that bare metal atoms crowd only each other, that a co-reactant's own O, N, halogen, Si, B, Al or Zn species crowd only each other (but for O beside a halide or oxide precursor), and that all the rest crowd each other. In DFT's layers those groups do crowd each other. The assumption stands in for a real layer's defects and for reactions on top of it, so the groups' amounts can add up to more than a real face holds. One further run has a single group. Where a layer was calculated in two cells, and its lone fragment binds more strongly in the wider one than in the narrower, that gain is left out, as is any smaller repulsion."}, "checks_against_measurements": ["This model missed our pass mark against published processes (70% of each outcome right, and temperatures within 50 K, better than guessing their median and 75% in order). So did an earlier version, whose cases guided its changes. It ran at its own doses, on flat faces, and is fitted to no case, but wasn't built blind to any. Growth counted, self-limited or not, at any temperature that the paper tried, unless one foreign solid stayed favoured. The figures are rev-vdW-DF2's. Its new cases are too few for a pass. Of 6 processes that grew the metal, it grew it in 3, but all of those are just old cases with one more dose. In 6 that grew an oxide or a nitride, it grew no metal, but nothing else either. For 7 precursors, its temperatures of decomposition were a mean 219 K from the published ones (42% of the absolute temperature; +162 K with its sign), or 120 K (23%; +40 K) if their carbon can become graphite, against 85 K for guessing their median. Many of the published ones are only upper bounds, and one is disputed. On the old cases, which are no test of the changes, it grew the metal in 19 of the 24 that did (RPBE in 4, and rev-vdW-DF2 in 2 if every adsorbate crowds every other), and wrongly in 3 of the 11 that didn't. It was off by 78 K (16%; +58 K) in 18 lowest reported temperatures of growth, against 47 K for guessing, and by 267 K (50%; +255 K) in 8 of decomposition, or 126 K (24%; +37 K) with graphite, against 86 K. Temperatures outside 50 to 650 °C count as those ends, and without graphite 9 of the 15 precursors didn't decompose below 650 °C. Most of the processes that grew the metal burn the ligands of Ru, Rh or Ir, and none confirms the model's growth from a chloride, or of a silicide or an aluminide.", "Against the tabulated enthalpies of 26 whole reactions of 12 precursors (halides, carbonyls and RuO₄), for each molecule of precursor, the mean absolute error was 1.57 eV (47% of the mean size) in rev-vdW-DF2, 1.59 (47%) in r²SCAN+rVV10, 1.94 (57%) in optB88-vdW and 1.76 (52%) in RPBE. Every one was too far uphill in every method, so the methods' spread doesn't show this error. VASP repeated three of them in all but RPBE, and was a further 0.05 to 0.36 eV uphill (2% to 13% of the error). In rev-vdW-DF2, 93 differences between them of over 0.3 eV (5.1 on average) were 15% off, and 95% had the right sign. So rev-vdW-DF2 missed our pass mark (0.5 eV and 15%). For 3 that burn two precursors' ligands, the mean absolute error was 5.53 eV (8.9% of the mean size) in rev-vdW-DF2, 4.46 (7.1%) in r²SCAN+rVV10, 5.67 (9.1%) in optB88-vdW and 4.88 (7.8%) in RPBE. So rev-vdW-DF2 missed our pass mark (the same).", "Against 15 barriers of small molecules on Ru, Rh, Ir and NiAl, derived from measurements (three are those of functionals that match molecular beams, one of them RPBE), the mean absolute error was 0.41 eV (46% of the mean size) in rev-vdW-DF2, 0.50 (55%) in r²SCAN+rVV10, 0.35 (39%) in optB88-vdW and 0.16 (18%) in RPBE. On average rev-vdW-DF2 put the 7 from the gas 0.56 eV (77%) too low, the 5 splittings on the surface 0.29 eV (31%) too low and the 3 recombinations 0.28 eV (22%) too high. In rev-vdW-DF2, 29 differences between them of over 0.2 eV (0.87 on average) were 58% off, and 86% had the right sign. So rev-vdW-DF2 missed our pass mark (0.2 eV and 25%, with differences under 50% off and 85% right in sign). RPBE met it. Trends between faces are barely tested. No measured case had a halogen, a precursor or a large ligand, or was on Mo or a silicide.", "Against 9 binding energies of H, O and small molecules on Ru, Rh and Ir, derived from measurements, the mean absolute error was 0.33 eV (29% of the mean size) in rev-vdW-DF2, 0.49 (43%) in r²SCAN+rVV10, 0.33 (29%) in optB88-vdW and 0.29 (25%) in RPBE. In rev-vdW-DF2, all of them were too strong. RPBE's error is mostly that of NH₃ and two alkanes, which it binds too weakly or not at all. In rev-vdW-DF2, 7 differences between them of over 0.2 eV (0.61 on average) were 25% off, and 100% had the right sign. So rev-vdW-DF2 missed our pass mark (0.2 eV and 25%, with differences under 50% off and 85% right in sign). Trends between faces are barely tested. No measured case had a halogen, a precursor or a large ligand, or was on Mo or a compound."], "this_network": {"fragments": 104, "steps": {"with a saddle": 154, "with no saddle on their lowest proposed path": 1, "with an estimated top": 5, "dropped, since a fragment of theirs falls apart by itself": 1}, "layers": 21}, "how_steps_are_given": "Each functional's list is the reaction energy and the barrier (electronic, in eV), and log10 of the rate constant per second at 200, 300 and 400 °C. All are for the bare face, and count from reactants that lie apart, so crowding changes them. A rate is the constant times each reactant's coverage, and a landing's is for one site at its dose's pressure. The bonds and the prefactor are rev-vdW-DF2's, and the prefactor goes with the electronic barrier at 300 °C. The lists of fastest steps rank only scissions, chosen transfers and desorption, and not additions or most other reverse steps, which may be faster.", "cycle": {"simulation": "rev-vdW-DF2's at 400 °C", "outcome": "no growth of Al3Ta, with solid C favoured", "route": "A closed route for one unit of film, which doesn't run at any useful rate. It's pieced together from the commonest steps in any of that simulation's cycles, with a preference for taking up a co-reactant and for ordinary by-products. On balance this route takes up no H2.", "net": {"reaction": "TaCp(CO)4(g) + 3/2 [Al(N(CH3)2)3]2(g) → Al3Ta(s) + CpH(g) + 9 CH3NCH2(g) + 4 CO(g) + 4 H2(g)", "electronic energy, and free energy at 200, 300 and 400 °C with each gas at 1 bar, in eV": {"rev-vdW-DF2": [18.65, 5.38, 3.0, 0.63], "r²SCAN+rVV10": [20.18, 6.9, 4.52, 2.15], "optB88-vdW": [19.32, 6.04, 3.66, 1.29], "RPBE": [13.9, 0.63, -1.75, -4.12]}, "agreement": "The functionals disagree on the sign at 300 °C, where they differ by up to 6.27 eV, or 194% of its mean size.", "by_other_methods": {"about": "Enthalpy at 298 K, partly from measurement. The gases and the solid's free atoms are in each method, in Gaussians, with rev-vdW-DF2's vibrations. The atoms condense by their elements' measured enthalpies of sublimation (CRC Handbook, 2000), and a compound forms from its elements in rev-vdW-DF2. It has no spin–orbit coupling, whose lowering of a heavy atom would put deposition further downhill. No rate or simulation uses it. Against the tabulated enthalpies of 12 reductions of gaseous halides and oxides by H₂, the mean absolute error was 0.46 eV (20% of the mean size) in ωB97M-V, 0.55 (23%) in ωB97M(2) and 0.35 (15%) in CCSD(T). So ωB97M-V missed our pass mark (0.5 eV and 15%). On the 26 reactions by which the slabs' methods were checked, the mean absolute error was 0.72 eV (21% of the mean size) in ωB97M-V, 0.85 (25%) in ωB97M(2) and 0.32 (9.4%) in CCSD(T). On the 3 that burn ligands, the mean absolute error was 1.68 eV (2.7% of the mean size) in ωB97M-V, 1.68 (2.7%) in ωB97M(2) and 0.32 (2.1%) in CCSD(T) (on the 1 that gave a value). No scored case had Rh or Ir.", "enthalpy_at_25_°C_eV": {"ωB97M-V": 16.74, "ωB97M(2)": 17.47}}}, "doses": [{"dose": "TaCp(CO)4", "sum": "TaCp(CO)4(g) + Ta(Cp)* + 3 Al* → Al3Ta(s) + Ta(cyclo[CCHCHCHCH])* + CpH(g) + 4 CO(g)", "steps": [{"step": "TaCp(CO)4(g) → TaCp(CO)4*", "rev-vdW-DF2": [-0.85, 0.0, 3.6, 3.6, 3.6], "r²SCAN+rVV10": [-0.93, 0.0, 3.6, 3.6, 3.6], "optB88-vdW": [-0.89, 0.0, 3.6, 3.6, 3.6], "RPBE": [1.12, 1.12, -14.2, -12.0, -10.4]}, {"step": "TaCp(CO)4* → Ta(CO)4* + (Cp)*", "rev-vdW-DF2": [-1.1, 0.75, 6.0, 7.3, 8.3], "r²SCAN+rVV10": [-1.06, 0.91, 4.3, 5.9, 7.1], "optB88-vdW": [-1.07, 0.64, 7.3, 8.3, 9.1], "RPBE": [-1.45, 0.57, 8.0, 9.0, 9.6], "bonds_at_the_saddle": "Ta–C 2.61 Å", "log10_prefactor": 13.9}, {"step": "Ta(CO)4* → Ta(CO)3* + CO*", "rev-vdW-DF2": [0.18, 0.49, 7.9, 8.9, 9.5], "r²SCAN+rVV10": [0.28, 0.59, 6.8, 8.0, 8.7], "optB88-vdW": [0.18, 0.49, 7.9, 8.8, 9.5], "RPBE": [-0.08, 0.38, 9.1, 9.8, 10.4], "bonds_at_the_saddle": "Ta–C 2.32 Å", "log10_prefactor": 13.1}, {"step": "Ta(Cp)* → Ta(cyclo[CCHCHCHCH])* + H*", "rev-vdW-DF2": [0.81, 1.74, -4.2, -1.2, 0.8], "r²SCAN+rVV10": [0.97, 1.92, -6.0, -2.8, -0.5], "optB88-vdW": [0.79, 1.8, -4.7, -1.7, 0.4], "RPBE": [1.0, 1.95, -6.4, -3.0, -0.7], "bonds_at_the_saddle": "C–H 1.58 Å", "log10_prefactor": 14.1}, {"step": "Ta(CO)3* → Ta(CO)2* + CO*", "rev-vdW-DF2": [0.88, 1.48, -2.8, -0.1, 1.8], "r²SCAN+rVV10": [1.07, 1.56, -3.7, -0.8, 1.2], "optB88-vdW": [0.9, 1.52, -3.2, -0.4, 1.5], "RPBE": [1.03, 1.57, -3.8, -0.9, 1.1], "bonds_at_the_saddle": "Ta–C 3.12 Å", "log10_prefactor": 12.9}, {"step": "(Cp)* + H* → CpH*", "rev-vdW-DF2": [0.12, 0.69, 5.7, 7.0, 7.9], "r²SCAN+rVV10": [0.15, 0.69, 5.8, 7.0, 7.9], "optB88-vdW": [0.12, 0.79, 4.7, 6.1, 7.1], "RPBE": [0.13, 0.79, 4.7, 6.1, 7.2], "bonds_at_the_saddle": "C–H 1.41 Å", "log10_prefactor": 13.1}, {"step": "CpH* → CpH(g)", "rev-vdW-DF2": [0.91, 0.91, 8.3, 9.8, 10.9], "r²SCAN+rVV10": [0.89, 0.89, 8.5, 10.0, 11.0], "optB88-vdW": [0.96, 0.96, 7.7, 9.4, 10.5], "RPBE": [0.06, 0.06, 13.0, 13.1, 13.1], "log10_prefactor": 17.8}, {"step": "Ta(CO)2* → Ta(CO)* + CO*", "rev-vdW-DF2": [0.92, 1.43, -2.5, 0.2, 2.0], "r²SCAN+rVV10": [1.0, 1.53, -3.5, -0.7, 1.3], "optB88-vdW": [0.98, 1.43, -2.4, 0.2, 2.1], "RPBE": [1.22, 1.44, -2.5, 0.1, 2.0], "bonds_at_the_saddle": "Ta–C 3.31 Å", "log10_prefactor": 12.8}, {"step": "Ta(CO)* → Ta* + CO*", "rev-vdW-DF2": [1.26, 1.64, -3.4, -0.3, 1.8], "r²SCAN+rVV10": [1.44, 1.82, -5.3, -1.9, 0.5], "optB88-vdW": [1.28, 1.6, -3.0, 0.0, 2.1], "RPBE": [1.19, 1.45, -1.3, 1.4, 3.3], "bonds_at_the_saddle": "Ta–C 3.27 Å", "log10_prefactor": 14.1}, {"step": "CO* → CO(g)", "times": "4", "rev-vdW-DF2": [0.96, 0.96, 6.3, 7.9, 9.0], "r²SCAN+rVV10": [0.94, 0.94, 6.5, 8.1, 9.2], "optB88-vdW": [0.9, 0.9, 6.9, 8.4, 9.5], "RPBE": [0.51, 0.51, 11.1, 11.9, 12.4], "log10_prefactor": 16.4}, {"step": "Ta* → Ta(s)", "reaction_energy_eV": {"rev-vdW-DF2": -2.2, "r²SCAN+rVV10": -2.41, "optB88-vdW": -2.14, "RPBE": -2.03}}, {"step": "1/3 Ta(s) + Al* → 1/3 Al3Ta(s)", "times": "3", "reaction_energy_eV": {"rev-vdW-DF2": -0.67, "r²SCAN+rVV10": -0.83, "optB88-vdW": -0.65, "RPBE": -0.67}}]}, {"dose": "Al(N(CH3)2)3", "sum": "3/2 [Al(N(CH3)2)3]2(g) + Ta(cyclo[CCHCHCHCH])* → Ta(Cp)* + 3 Al* + 9 CH3NCH2(g) + 4 H2(g)", "steps": [{"step": "[Al(N(CH3)2)3]2(g) → 2 Al(N(CH3)2)3*", "times": "3/2", "rev-vdW-DF2": [-4.02, 0.0, 4.7, 4.6, 4.3], "r²SCAN+rVV10": [-4.21, 0.0, 4.7, 4.6, 4.5], "optB88-vdW": [-3.94, 0.0, 4.7, 4.6, 4.5], "RPBE": [-1.47, 0.0, -0.3, -1.7, -2.7]}, {"step": "Al(N(CH3)2)3* → Al(N(CH3)2)2* + N(CH3)2*", "times": "3", "rev-vdW-DF2": [-0.07, 0.74, 4.8, 6.2, 7.1], "r²SCAN+rVV10": [-0.01, 0.8, 4.2, 5.6, 6.7], "optB88-vdW": [-0.01, 0.77, 4.4, 5.8, 6.8], "RPBE": [-0.27, 0.76, 4.5, 6.0, 6.9], "bonds_at_the_saddle": "Al–N 2.97 Å", "log10_prefactor": 12.6}, {"step": "Al(N(CH3)2)2* → Al(N(CH3)2)* + N(CH3)2*", "times": "3", "rev-vdW-DF2": [0.5, 1.03, 2.6, 4.4, 5.8], "r²SCAN+rVV10": [0.61, 1.17, 1.1, 3.2, 4.7], "optB88-vdW": [0.5, 1.02, 2.7, 4.5, 5.9], "RPBE": [0.5, 1.03, 2.5, 4.4, 5.7], "bonds_at_the_saddle": "Al–N 3.03 Å", "log10_prefactor": 13.5}, {"step": "Al(N(CH3)2)* → Al* + N(CH3)2*", "times": "3", "rev-vdW-DF2": [-0.36, 0.37, 10.2, 10.8, 11.3], "r²SCAN+rVV10": [-0.33, 0.49, 8.8, 9.7, 10.3], "optB88-vdW": [-0.36, 0.35, 10.3, 11.0, 11.4], "RPBE": [-0.41, 0.26, 11.2, 11.7, 12.0], "bonds_at_the_saddle": "Al–N 2.88 Å", "log10_prefactor": 14.0}, {"step": "N(CH3)2* → CH3NCH2* + H*", "times": "9", "rev-vdW-DF2": [0.98, 1.4, 0.0, 2.3, 4.0], "r²SCAN+rVV10": [1.06, 1.51, -1.3, 1.3, 3.1], "optB88-vdW": [0.98, 1.36, 0.3, 2.6, 4.2], "RPBE": [1.18, 1.33, 0.6, 2.9, 4.5], "bonds_at_the_saddle": "C–H 1.99 Å", "log10_prefactor": 14.6}, {"step": "Ta(cyclo[CCHCHCHCH])* + H* → Ta(Cp)*", "rev-vdW-DF2": [-0.81, 0.94, 3.4, 5.2, 6.4], "r²SCAN+rVV10": [-0.97, 0.95, 3.3, 5.0, 6.3], "optB88-vdW": [-0.79, 1.01, 2.6, 4.5, 5.8], "RPBE": [-1.0, 0.95, 3.3, 5.0, 6.3], "bonds_at_the_saddle": "C–H 1.58 Å", "log10_prefactor": 13.4}, {"step": "CH3NCH2* → CH3NCH2(g)", "times": "9", "rev-vdW-DF2": [1.58, 1.58, 1.8, 4.6, 6.5], "r²SCAN+rVV10": [1.65, 1.65, 1.0, 4.0, 6.0], "optB88-vdW": [1.6, 1.6, 1.6, 4.4, 6.4], "RPBE": [0.66, 0.66, 11.6, 12.7, 13.1], "log10_prefactor": 18.5}, {"step": "2 H* → H2*", "times": "4", "rev-vdW-DF2": [-0.18, 0.82, 4.8, 6.3, 7.4], "r²SCAN+rVV10": [-0.15, 0.85, 4.4, 6.0, 7.1], "optB88-vdW": [-0.17, 0.86, 4.4, 5.9, 7.1], "RPBE": [-0.28, 0.8, 5.0, 6.5, 7.5], "bonds_at_the_saddle": "H–H 1.22 Å", "log10_prefactor": 13.5}, {"step": "H2* → H2(g)", "times": "4", "rev-vdW-DF2": [0.06, 0.06, 11.6, 11.5, 11.5], "r²SCAN+rVV10": [0.05, 0.05, 11.6, 11.5, 11.5], "optB88-vdW": [0.07, 0.07, 11.5, 11.4, 11.4], "RPBE": [-0.01, 0.0, 12.3, 12.1, 12.0], "log10_prefactor": 12.0}]}]}, "competing_reactions": {"fastest_steps_of_each_reactant_and_ligand": {"TaCp(CO)4*": [{"step": "TaCp(CO)4* → TaCp(CO)4(g)", "rev-vdW-DF2": [0.85, 0.85, 9.7, 11.2, 12.3], "r²SCAN+rVV10": [0.93, 0.93, 8.9, 10.6, 11.7], "optB88-vdW": [0.89, 0.89, 9.3, 10.9, 12.0], "RPBE": [-1.12, 0.0, 13.0, 13.1, 13.1], "log10_prefactor": 18.7}, {"step": "TaCp(CO)4* → TaCp(CO)3* + CO*", "rev-vdW-DF2": [-1.1, 0.27, 8.8, 9.3, 9.6], "r²SCAN+rVV10": [-1.11, 0.28, 8.7, 9.2, 9.5], "optB88-vdW": [-1.07, 0.21, 9.4, 9.8, 10.0], "RPBE": [-1.16, 0.24, 9.1, 9.5, 9.8], "bonds_at_the_saddle": "Ta–C 3.09 Å", "log10_prefactor": 11.7}, {"step": "TaCp(CO)4* → Ta(CO)4* + (Cp)*", "values": "as above"}], "Al(N(CH3)2)3*": [{"step": "Al(N(CH3)2)3* → Al(N(CH3)2)2* + N(CH3)2*", "values": "as above"}, {"step": "Al(N(CH3)2)3* → Al(N(CH3)2)3(g)", "rev-vdW-DF2": [2.96, 2.96, -10.9, -5.6, -1.8], "r²SCAN+rVV10": [3.16, 3.16, -13.1, -7.4, -3.4], "optB88-vdW": [2.99, 2.99, -11.2, -5.8, -2.1], "RPBE": [1.16, 1.16, 8.2, 10.2, 11.6], "log10_prefactor": 20.4}], "H2*": [{"step": "H2* → H2(g)", "values": "as above"}, {"step": "H2* → 2 H*", "rev-vdW-DF2": [0.18, 1.0, 0.3, 1.9, 3.0], "r²SCAN+rVV10": [0.15, 1.01, 0.1, 1.8, 3.0], "optB88-vdW": [0.17, 1.03, -0.1, 1.6, 2.8], "RPBE": [0.28, 1.08, -0.6, 1.2, 2.5], "bonds_at_the_saddle": "H–H 1.22 Å", "log10_prefactor": 10.7}], "(Cp)*": [{"step": "(Cp)* → cyclo[CCHCHCHCH]* + H*", "rev-vdW-DF2": [0.9, 1.55, -2.2, 0.4, 2.2], "r²SCAN+rVV10": [0.96, 1.54, -2.1, 0.5, 2.3], "optB88-vdW": [0.85, 1.66, -3.4, -0.6, 1.4], "RPBE": [0.92, 1.75, -4.3, -1.4, 0.7], "bonds_at_the_saddle": "C–H 1.59 Å", "log10_prefactor": 14.0}], "CO*": [{"step": "CO* → CO(g)", "values": "as above"}, {"step": "CO* → C* + O*", "rev-vdW-DF2": [-0.78, 0.78, 4.2, 5.5, 6.5], "r²SCAN+rVV10": [-0.87, 0.84, 3.4, 4.9, 6.0], "optB88-vdW": [-0.95, 0.67, 5.3, 6.5, 7.3], "RPBE": [-0.39, 1.1, 0.7, 2.7, 4.0], "bonds_at_the_saddle": "C–O 1.84 Å", "log10_prefactor": 12.3}], "N(CH3)2*": [{"step": "N(CH3)2* → CH3NCH2* + H*", "values": "as above"}]}, "the_precursor_alone": {"about": "One dose and purge of the precursor on the clean face at 400 °C, in rev-vdW-DF2's simulation.", "gases_given_off_less_taken_up_per_nm2": {"CO(g)": 12, "TaCp(CO)4(g)": -2.9, "H2(g)": 0.4, "CpH(g)": 0.028}, "left_on_each_nm2": {"Ta(Cp)*": 2.0, "Ta(cyclo[CCHCHCHCH])*": 0.84, "Al*": 0.29}, "one_of_its_routes": "TaCp(CO)4(g) → Ta(Cp)* + 4 CO(g)", "steps": [{"step": "TaCp(CO)4(g) → TaCp(CO)4*", "values": "as above"}, {"step": "TaCp(CO)4* → TaCp(CO)3* + CO*", "values": "as above"}, {"step": "TaCp(CO)3* → TaCp(CO)2* + CO*", "rev-vdW-DF2": [-0.15, 1.15, 1.1, 3.2, 4.7], "r²SCAN+rVV10": [-0.13, 1.31, -0.6, 1.9, 3.6], "optB88-vdW": [-0.07, 1.18, 0.8, 3.0, 4.6], "RPBE": [-0.27, 0.95, 3.3, 5.0, 6.3], "bonds_at_the_saddle": "Ta–C 2.27 Å", "log10_prefactor": 13.4}, {"step": "TaCp(CO)2* → TaCp(CO)* + CO*", "rev-vdW-DF2": [0.16, 0.55, 7.2, 8.2, 8.9], "r²SCAN+rVV10": [0.23, 0.57, 6.9, 8.0, 8.7], "optB88-vdW": [0.23, 0.6, 6.7, 7.8, 8.5], "RPBE": [0.3, 0.73, 5.3, 6.6, 7.6], "bonds_at_the_saddle": "Ta–C 2.52 Å", "log10_prefactor": 13.0}, {"step": "TaCp(CO)* → Ta(Cp)* + CO*", "rev-vdW-DF2": [1.15, 1.67, -4.4, -1.3, 0.9], "r²SCAN+rVV10": [1.24, 1.86, -6.3, -2.9, -0.4], "optB88-vdW": [1.17, 1.68, -4.4, -1.3, 0.9], "RPBE": [0.85, 1.67, -4.3, -1.2, 1.0], "bonds_at_the_saddle": "Ta–O 2.76 Å", "log10_prefactor": 13.5}, {"step": "CO* → CO(g)", "times": "4", "values": "as above"}]}, "by_thermodynamics": {"about": "Each reactant's most favourable overall reaction by itself or with the film, whatever its rate, among the calculated solids and this network's gases, by rev-vdW-DF2's free energy at 300 °C.", "TaCp(CO)4": {"reaction": "40/13 Al3Ta(s) + TaCp(CO)4(g) → 4/3 Al2O3(s) + 1.641 Al4C3(s) + 53/13 TaC(s) + 5/2 H2(g)", "electronic energy, and free energy at 200, 300 and 400 °C with each gas at 1 bar, in eV": {"rev-vdW-DF2": [-19.37, -19.75, -19.68, -19.61], "r²SCAN+rVV10": [-20.83, -21.21, -21.14, -21.07], "optB88-vdW": [-20.74, -21.12, -21.04, -20.98], "RPBE": [-13.21, -13.59, -13.51, -13.45]}, "agreement": "The functionals agree on the sign at 300 °C, where they differ by up to 7.63 eV, or 40% of its mean size."}, "Al(N(CH3)2)3": {"reaction": "60/13 Al3Ta(s) + [Al(N(CH3)2)3]2(g) → 32/13 Al4C3(s) + 6 AlN(s) + 60/13 TaC(s) + 18 H2(g)", "electronic energy, and free energy at 200, 300 and 400 °C with each gas at 1 bar, in eV": {"rev-vdW-DF2": [-13.17, -26.23, -28.09, -29.99], "r²SCAN+rVV10": [-13.32, -26.38, -28.23, -30.14], "optB88-vdW": [-15.32, -28.39, -30.24, -32.14], "RPBE": [-7.27, -20.33, -22.18, -24.09]}, "agreement": "The functionals agree on the sign at 300 °C, where they differ by up to 8.06 eV, or 30% of its mean size."}, "H2": "none"}, "decomposition_in_the_gas": {"method": "Single points in Gaussian bases in our DFT code, on PBE0-D3(BJ) structures, for the single steps that a search with the learned potential OrbMol-v2 found likeliest. Saddles have transition-state theory's rates, and bonds that break without one a ceiling, from rejoining at every collision. The rates are for 10 Pa of the vapour in 100 Pa of N2, and are forward ones alone, so less is lost where the products rejoin. Surfaces, chains and routes of several steps aren't counted, and can be far faster. Against 5 measured rates of silanes' and aluminium alkyls' eliminations at high pressure, the rates were off by a mean factor of 18.1 in ωB97M-V, 19.8 in PBE0-D3(BJ) and 86.0 in r²SCAN-D4. As free-energy barriers, in ωB97M-V, 8 differences between them of over 0.2 eV (0.68 on average) were 29% off, and 100% had the right sign. So ωB97M-V missed our pass mark (tenfold, with differences under 50% off and 85% right in sign). No transition metal's rate was checked, nor the slowing at low pressure. These rates aren't in the simulation.", "TaCp(CO)4": {"fastest_at_400_°C": "TaCp(CO)4 → TaCp(CO)3 + CO", "doubts": ["Some of these results are doubtful; see the notes after them."], "log10 of a ceiling on the calculated channels' forward rate per second at 200, 300 and 400 °C": {"ωB97M-V": [-0.8, 2.6, 4.9], "PBE0-D3(BJ)": [-5.3, -1.1, 1.8], "r²SCAN-D4": [-6.6, -2.2, 0.9], "ωB97M(2)": [-4.7, -0.6, 2.2], "CCSD(T)": [-3.4, 0.5, 3.1]}, "notes_on_the_results": {"doubts": ["The fastest channel, TaCp(CO)4 → TaCp(CO)3 + CO, needs a change of spin, so its real rate may be lower by many powers of ten."]}}, "Al(N(CH3)2)3": {"fastest_at_400_°C": "Al(N(CH3)2)3 → AlH(N(CH3)2)2 + CH3NCH2", "doubts": ["These are the rates of the route through single Al(N(CH3)2)3 alone, and neither the vapour's rate nor a ceiling on it: at 300 °C it's mostly oligomers, which may decompose far faster by themselves.", "Some of these results are doubtful; see the notes after them."], "log10 of the calculated channels' forward rate per second at 200, 300 and 400 °C": {"ωB97M-V": [-10.5, -5.0, -1.2], "PBE0-D3(BJ)": [-9.6, -4.3, -0.5], "r²SCAN-D4": [-8.3, -3.2, 0.4], "ωB97M(2)": [-10.5, -5.0, -1.2], "CCSD(T)": [-10.8, -5.3, -1.4]}, "notes_on_the_results": {"doubts": ["The splitting of Al2(N(CH3)2)6 isn't counted as decomposition. In ωB97M-V, under 0.1% of the formula units in 10 Pa are single Al(N(CH3)2)3 at 100 °C, and 16.8% at 400 °C. The total lacks their reactions with each other, and the oligomers' own channels."]}}, "H2": {"fastest_at_400_°C": "H2 → 2 H", "log10 of a ceiling on the calculated channels' forward rate per second at 200, 300 and 400 °C": {"ωB97M-V": [-39.8, -31.6, -25.8], "PBE0-D3(BJ)": [-38.0, -30.1, -24.5], "r²SCAN-D4": [-39.4, -31.3, -25.6], "ωB97M(2)": [-39.8, -31.6, -25.8], "CCSD(T)": [-40.2, -31.9, -26.1]}}}}, "simulated_growth": {"about": "Simulated every 25 °C. Growth is the metal's atoms a nm² in the last cycle, and counts from 0.15. It's unlimited, as in chemical vapour deposition, if it's over 30 or if a dose of the precursor by itself still deposits over a quarter as much after 200 to 1,900 s of it, on the shared steps, which lack any traps or routes that this cycle's add. That deposit may then still be changing, by tenfold or more. What one reactant deposits otherwise is named at about that share, and etching is a net loss of the metal. Such rates assume an endless supply of gas. Self-limited growth needn't be saturated, since the cycle may clear the residues that stop a reactant by itself. A window is where growth is self-limited, the metal's share of the deposit is within 9 at.% of the film's, the precursor doesn't go on depositing with its residues, and no foreign solid is named. One is named only if it's favoured at the end of every dose (in unlimited growth, of the precursor's), among the elements and the incomplete set of compounds, nearly all binary, that were calculated. The face also has to hold over one atom a nm² of each of its foreign elements, even if only in whole ligands, so a solid may be favoured within a window too. Of several, the one that gains most for each of its atoms is named, though another may be more stable. Where the cycles swing, and no solid passes that test in all of them, one that passes it in over half of them is named. All four functionals put every checked deposition from a halide, a carbonyl or RuO4 too far uphill, by about half of its enthalpy's mean size, so a lack of growth, or etching, may be false even where they agree.", "doubt": "The precursor's carbon has no sink in the model's main runs, so any that stays shuts the face, and limits the growth by assumption. A lack of deposition by the precursor alone, or a window's upper end, is therefore no sign that it's stable. In the other limit, if its carbon can also become graphite with no barrier, which may be too easy, the precursor alone first goes on depositing at 550 °C in rev-vdW-DF2. Only bare C atoms and chains become graphite, so any other fragments can jam the face, and delay that by over 100 K.", "rev-vdW-DF2": {"outcomes": {"50 to 125 °C": "no growth of Al3Ta, with solid C favoured", "150 to 225 °C": "no growth of Al3Ta, with solid TaC favoured", "250 to 300 °C": "no growth of Al3Ta, with solid AlN favoured", "325 to 375 °C": "no growth of Al3Ta, with solid AlN favoured; the co-reactant by itself, from the clean face, goes on depositing its own metal", "400 to 525 °C": "no growth of Al3Ta, with solid C favoured", "550 °C": "no growth of Al3Ta, with solid C favoured; the co-reactant by itself, from the clean face, goes on depositing its own metal", "575 °C": "the cycles deposit an excess of the co-reactant's metal, off the film's composition, with solid C favoured; the co-reactant by itself, from the clean face, goes on depositing its own metal", "600 to 650 °C": "the cycles deposit an excess of the co-reactant's metal, off the film's composition, with solid TaC favoured; the co-reactant by itself, from the clean face, goes on depositing its own metal"}, "°C": [100, 150, 200, 250, 300, 350, 400], "Ta in a cycle": [0, 0, 0, 0, 0, 0, 0], "Al in a cycle": [0, 0, 0, 0, 0, -0.014, 0.092], "Ta from the precursor alone, with no sink for its carbon": [0, 0, 0, 0, 0, 0, 0], "Ta from the precursor alone, if its residues can form solids, and its carbon graphite, with no barrier": [0, 0, 0, 0, 0, 0, 0], "atoms from Al(N(CH3)2)3 alone, in one dose after a long exposure of the clean face": [0, 0, 0, 0, 0, 0.93, 0.018], "still_changing_in_the_last_cycle": "350 to 375 and 500 °C", "where_the_layer_swings_from_cycle_to_cycle_so_that_the_last_ones'_mean_is_given": "575 °C", "C left in broken ligands by its first dose": [0.007, 0.0086, 0.0077, 0.019, 0.21, 4.2], "at_400_°C_where_the_cycles_give_no_growth": {"left_on_each_nm2": {"Al*": 17, "Ta(Cp)*": 2.0, "Ta(cyclo[CCHCHCHCH])*": 0.84, "Al(N(CH3)2)2*": 0.13}, "most_limiting_step": "Ta(cyclo[CCHCHCHCH])* → Ta* + cyclo[CCHCHCHCH]*, in the dose and purge of Al(N(CH3)2)3. Its barrier on the bare face is 2.57 eV. Made ten times faster both ways, it raises the growth a few cycles later from 0.00017 to 0.0014, the most of 3 tried that pile up no residue. Over the last 20 of 200 more cycles the mean growth is 0.001 with that haste, and 0.00017 without. It makes a bare adatom, which real growth may not need."}}, "r²SCAN+rVV10": {"outcomes": {"50 to 75 °C": "no growth of Al3Ta, with solid TaC favoured", "100 to 125 °C": "no growth of Al3Ta, with solid C favoured", "150 to 175 °C": "no growth of Al3Ta, with solid AlN favoured", "200 to 250 °C": "no growth of Al3Ta, with solid TaC favoured", "275 to 300 °C": "no growth of Al3Ta, with solid AlN favoured", "325 to 400 °C": "no growth of Al3Ta, with solid AlN favoured; the co-reactant by itself, from the clean face, goes on depositing its own metal", "425 to 475 °C": "no growth of Al3Ta, with solid C favoured; the co-reactant by itself, from the clean face, goes on depositing its own metal", "500 to 525 °C": "the cycles deposit an excess of the co-reactant's metal, with solid C favoured; the co-reactant by itself, from the clean face, goes on depositing its own metal", "550 to 650 °C": "the equations couldn't be integrated"}, "°C": [100, 150, 200, 250, 300, 350, 400], "Ta in a cycle": [0, 0, 0, 0, 0, 0, 0], "Al in a cycle": [0, 0, 0, 0, 0, 0, 0.11], "Ta from the precursor alone, with no sink for its carbon": [0, 0, 0, 0, 0, 0, 0], "Ta from the precursor alone, if its residues can form solids, and its carbon graphite, with no barrier": [0, 0, 0, 0, 0, 0, 0], "atoms from Al(N(CH3)2)3 alone, in one dose after a long exposure of the clean face": [0, 0, 0.0059, 0.029, 0, 5.5, 61], "still_changing_in_the_last_cycle": "375 °C", "C left in broken ligands by its first dose": [0, 0, 0, 0, 0.0079, 0.048, 0.46], "at_400_°C_where_the_cycles_give_no_growth": {"left_on_each_nm2": {"Al*": 14, "Ta(Cp)*": 2.9, "AlH(N(CH3)2)2*": 0.58, "Al(N(CH3)2)2*": 0.31}, "most_limiting_step": "The face is still slowly filling with C, of which the doses remove less than they bring."}}, "optB88-vdW": {"outcomes": {"50 °C": "no growth of Al3Ta, with solid TaC favoured", "75 to 100 °C": "no growth of Al3Ta, with solid C favoured", "125 to 225 °C": "no growth of Al3Ta, with solid TaC favoured", "250 to 350 °C": "no growth of Al3Ta, with solid AlN favoured", "375 to 475 °C": "no growth of Al3Ta, with solid C favoured", "500 to 525 °C": "no growth of Al3Ta, with solid TaC favoured", "550 to 575 °C": "no growth of Al3Ta, with solid C favoured; the co-reactant by itself, from the clean face, goes on depositing its own metal", "600 to 625 °C": "the equations couldn't be integrated", "650 °C": "the cycles deposit an excess of the co-reactant's metal, off the film's composition, with solid Al4C3 favoured; the co-reactant by itself, from the clean face, goes on depositing its own metal"}, "°C": [100, 150, 200, 250, 300, 350, 400], "Ta in a cycle": [0, 0, 0, 0, 0, 0, 0], "Al in a cycle": [0, 0, 0, 0, 0, 0, 0.26], "Ta from the precursor alone, with no sink for its carbon": [0, 0, 0, 0, 0, 0, 0], "Ta from the precursor alone, if its residues can form solids, and its carbon graphite, with no barrier": [0, 0, 0, 0, 0, 0, 0], "still_changing_in_the_last_cycle": "475 to 500 °C", "C left in broken ligands by its first dose": [0.039, 0.04, 0.023, 0.024, 0.18, 4.3], "at_400_°C_where_the_cycles_give_no_growth": {"left_on_each_nm2": {"Al*": 17, "Ta(Cp)*": 2.0, "Ta(cyclo[CCHCHCHCH])*": 0.81, "CCC*": 0.26}, "most_limiting_step": "Ta(cyclo[CCHCHCHCH])* → Ta* + cyclo[CCHCHCHCH]*, in the dose and purge of Al(N(CH3)2)3. Its barrier on the bare face is 2.44 eV. Made ten times faster both ways, it raises the growth a few cycles later from 0.0012 to 0.0097, the most of 4 tried that pile up no residue. Over the last 20 of 200 more cycles the mean growth is 0.0052 with that haste, and 0.0012 without. It makes a bare adatom, which real growth may not need."}}, "RPBE": {"outcomes": {"50 °C": "no growth of Al3Ta", "75 to 100 °C": "no growth of Al3Ta, with solid AlN favoured", "125 °C": "no growth of Al3Ta, with solid TaC favoured", "150 to 250 °C": "no growth of Al3Ta", "275 to 325 °C": "no growth of Al3Ta; the co-reactant by itself, from the clean face, goes on depositing its own metal", "350 to 650 °C": "the cycles deposit an excess of the co-reactant's metal; the co-reactant by itself, from the clean face, goes on depositing its own metal"}, "°C": [100, 150, 200, 250, 300, 350, 400], "Ta in a cycle": [0, 0, 0, 0, 0, 0, 0], "Al in a cycle": [0, 0, 0, 0, 0.49, 4.0], "Ta from the precursor alone, with no sink for its carbon": [0, 0, 0, 0, 0, 0, 0], "Ta from the precursor alone, if its residues can form solids, and its carbon graphite, with no barrier": [0, 0, 0, 0, 0, 0, 0], "atoms from Al(N(CH3)2)3 alone, in one dose after a long exposure of the clean face": [0, 0, 0, 0.0092, 0.48, 4.0], "C left in broken ligands by its first dose": [0, 0, 0, 0, 0, 0, 0], "at_325_°C_where_the_cycles_give_no_growth": {"left_on_each_nm2": {"Al*": 15}}}, "rev-vdW-DF2, if every adsorbate crowds every other": {"50 to 150 °C": "no growth of Al3Ta, with solid C favoured", "175 to 425 °C": "no growth of Al3Ta, with solid TaC favoured", "450 °C": "no growth of Al3Ta, with solid C favoured", "475 °C": "no growth of Al3Ta, with solid TaC favoured", "500 to 525 °C": "no growth of Al3Ta, with solid C favoured; the co-reactant by itself, from the clean face, goes on depositing its own metal", "550 to 600 °C": "the cycles deposit an excess of the co-reactant's metal, with solid C favoured; the co-reactant by itself, from the clean face, goes on depositing its own metal", "625 to 650 °C": "the cycles deposit an excess of the co-reactant's metal; the co-reactant by itself, from the clean face, goes on depositing its own metal"}}, "one_simulated_cycle": {"about": "Cycle 100 of rev-vdW-DF2's simulation at 400 °C, on each nm². Only the largest amounts are given.", "doses": [{"dose": "TaCp(CO)4", "gases_given_off_less_taken_up": {"CH3NCH2(g)": 0.14, "H2(g)": 0.12, "HN(CH3)2(g)": 0.023}, "left_after_its_purge": {"Al*": 17, "Ta(Cp)*": 1.9, "Ta(cyclo[CCHCHCHCH])*": 0.92, "Al(N(CH3)2)2*": 0.071}, "change_in_solids": {"Al(s)": 0.083}}, {"dose": "Al(N(CH3)2)3", "gases_given_off_less_taken_up": {"AlH(N(CH3)2)2(g)": 430, "CH3NCH2(g)": 430, "[Al(N(CH3)2)3]2(g)": -170, "Al(N(CH3)2)3(g)": -87, "HN(CH3)2(g)": 0.013}, "left_after_its_purge": {"Al*": 17, "Ta(cyclo[CCHCHCHCH])*": 1.6, "Ta(Cp)*": 1.2, "Al(N(CH3)2)2*": 0.52, "AlH(N(CH3)2)2*": 0.057}, "change_in_solids": {"Al(s)": -0.38}}, {"dose": "H2", "gases_given_off_less_taken_up": {"CH3NCH2(g)": 0.74, "H2(g)": -0.07, "HN(CH3)2(g)": 0.059, "AlH(N(CH3)2)2(g)": 0.013, "Al(N(CH3)2)3(g)": 0.013}, "left_after_its_purge": {"Al*": 17, "Ta(Cp)*": 2.0, "Ta(cyclo[CCHCHCHCH])*": 0.84, "Al(N(CH3)2)2*": 0.13}, "change_in_solids": {"Al(s)": 0.39}}]}, "simulated_window_up_to_400_°C": {"rev-vdW-DF2": "none", "r²SCAN+rVV10": "none", "optB88-vdW": "none", "RPBE": "none", "agreement": "No functional has one.", "rev-vdW-DF2, if every adsorbate crowds every other": "none"}}